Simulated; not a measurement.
{"formula": "Y3IrS2", "space_group": "I4/mmm", "property": "relaxed structure and formation energy", "method": {"name": "r²SCAN", "program": "our DFT code", "known_error": "On compounds other than oxides and halides in our tests, it missed measured formation enthalpies by 0.06 eV per atom and volumes by 1.6% on average. Its competing phases and elements may have used any of our builds. Put on one zero, their energies agreed within 0.13 meV per atom in nine of ten, but about one magnetic run in fifty ended in another state."}, "notes": ["A learned potential took the relaxation's first steps, and DFT finished it. No distortion of lower symmetry was looked for, except any that an order of spins or orbitals brings, so the crystal may be unstable against one.", "The values with spin–orbit coupling rest on a further run, with no atom moved. All the others leave it out. In our tests on six compounds, our DFT code and VASP differed by 0.01 eV per atom on average in the coupling's effect on the formation energy.", "The hull is built from a list of measured and predicted phases of these elements, in the same method. Most of those were relaxed by a learned potential and then loosely by DFT, which in a few left the potential's cell as it was.", "In our tests the cohesive energies of 22 transition metals missed by 0.4 eV per atom on average, and a compound carries its elements' errors in proportion.", "The states at the Fermi level are averaged over about 0.1 eV.", "A label such as Y1 counts that element's sites, in the structure's order.", "The formation energy is relative to hcp Y (ferromagnetic in r²SCAN, unlike the real metal; the moments lower that metal by about 40 meV per Y atom), fcc Ir and orthorhombic S₈.", "Our list of phases has no other structure of this formula, so none was compared."], "values": {"formation_energy_eV_per_atom": -1.756, "energy_above_hull_meV_per_atom": 55, "cohesive_energy_eV_per_atom": 5.99, "band_gap_eV": 0.0, "states_at_fermi_level_per_eV_per_atom": 0.63, "unenhanced_sommerfeld_coefficient_mJ_per_K2_per_mol_of_atoms": 1.49, "density_g_per_cm3": 6.48, "volume_Å3_per_atom": 22.32, "magnetic_order": "none", "formation_energy_with_spin_orbit_eV_per_atom": -1.743, "band_gap_with_spin_orbit_eV": 0.0, "states_at_fermi_level_with_spin_orbit_per_eV_per_atom": 0.63, "dimensions_of_bonding": 3, "is_polar": false, "nearest_neighbours_Å": {"Y–Ir": 2.69, "Y–S": 2.82}, "neighbours": {"Y1": "4 Ir at 2.81 Å and 2 S at 2.95 Å", "Y2": "1 Ir at 2.69 Å and 5 S (1 at 2.82 and 4 at 2.83 Å)", "Ir": "6 Y (2 at 2.69 and 4 at 2.81 Å) [octahedron]", "S": "6 Y (1 at 2.82, 4 at 2.83 and 1 at 2.95 Å) [SY₆ octahedron, angles 85 to 95°]"}, "shortest_distances_of_other_pairs_Å": {"Y–Y": 3.89, "Ir–Ir": 3.98}, "lowest_mixture_of_other_formulas": [{"formula": "Y6IrS5", "space_group": "C2/m", "share_of_atoms": 0.8, "formation_energy_eV_per_atom": -2.048, "structure_is_from": "Alexandria"}, {"formula": "Y4Ir3", "space_group": "R-3m", "share_of_atoms": 0.14, "formation_energy_eV_per_atom": -0.859, "structure_is_from": "Alexandria"}, {"formula": "YIr2", "space_group": "Fd-3m", "share_of_atoms": 0.06, "formation_energy_eV_per_atom": -0.872, "structure_is_from": "the Materials Project"}], "energy_above_that_mixture_meV_per_atom": 55}, "structure": {"cell": {"a": 3.978, "c": 16.925}, "sites": [["Y", "2a", 0, 0, 0], ["Y", "4e", 0, 0, 0.3411], ["Ir", "2b", 0, 0, 0.5], ["S", "4e", 0, 0, 0.1743]], "relaxed_in": "r²SCAN", "before_relaxation": {"source": "a calculated one from the Alexandria database", "space_group": "I4/mmm", "cell": {"a": 3.99, "c": 17.04}, "sites": [["Y", "2a", 0, 0, 0], ["Y", "4e", 0, 0, 0.3396], ["Ir", "2b", 0, 0, 0.5], ["S", "4e", 0, 0, 0.1741]]}}, "notes_on_the_results": {"notes": ["Through its 2 S, Y1 shares corners with 10 Y (Y–S–Y 85 to 180°). Through its 5 S, Y2 shares edges with 8 Y, and corners with 9 Y (Y–S–Y 85 to 180°). That count leaves out Ir.", "No lower state came from starting with parallel or opposed spins."]}, "run_times": {"relaxation_and_ground_state": ["The learned potential PET-MAD, first guess at the structure, which DFT may not use (6 atoms): 12 s on 4 vCPUs (AMD EPYC).", "Our DFT code, r²SCAN single point, 18 runs: from 5 s (6 atoms, 243 k-points, light settings) to 19 s (12 atoms, 196 k-points, spin-polarised, light settings) on 4 vCPUs (AMD EPYC), summing to 2.8 min.", "Our DFT code, r²SCAN single point, 5 runs (12 atoms, spin-polarised, light settings): from 6 s (200 k-points) to 16 s (288 k-points) on 16 vCPUs (AMD EPYC), summing to 58 s.", "Our DFT code, r²SCAN relaxation (6 atoms, 400 k-points, 5 steps): 13 s on 4 vCPUs (AMD EPYC).", "Our DFT code, r²SCAN relaxation (6 atoms, 675 k-points, 5 steps): 7 s on 16 vCPUs (Intel Xeon).", "Our DFT code, r²SCAN single point with band energies (6 atoms, 400 k-points, bands at 157 k-points): 13 s on 4 vCPUs (AMD EPYC).", "Our DFT code, r²SCAN single point with density of states (6 atoms, 144 k-points, 1,152-point k-mesh for the density of states): 10 s on 4 vCPUs (AMD EPYC).", "Our DFT code, r²SCAN+SOC single point with density of states (6 atoms, 144 k-points, 1,152-point k-mesh for the density of states): 11 s on 16 vCPUs (AMD EPYC).", "Together these used 34 vCPU-minutes."]}}